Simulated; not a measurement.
{"material": "C2/m CuAl(001) on P-3m1 Sb₂Te(0001)", "family": "joints between two conductors", "design": {"substrate": "Sb2Te", "film": "CuAl", "fit": 1}, "method": "One abrupt interface between two stoichiometric slabs in vacuum, at 0 K, with the film strained to the substrate. Indices are on the axes of each space group's standard setting. Each crystal was relaxed beforehand in r²SCAN+rVV10 in VASP. The learned potential PET-MAD ranked its faces and endings, and with D3 chose the arrangement, and but for magnetic metals and some other magnets set the film's thinning and inner displacements and each slab's far face, which DFT holds as they are. r²SCAN+rVV10 in our DFT code (PAW, 480 eV, dipole correction) relaxed up to 6 Å on each side of the interface, and the same atoms of each slab alone, for up to three pairs of endings. The values are those of the pair with the highest work of separation less the cost of its two cuts, which is the potential's less what the bare slabs gain in DFT.", "check_against_measurements": {"summary": "The works were compared with published values for 30 pairs. The 6 pairs of solid elements, whose values rest on estimated surface energies, were 0.27 J/m² off (root mean square), but the 24 of a metal on a carbide, nitride or boride, mostly measured as liquid drops and then raised by 28% (the median by which the solid metals' calculated surface energies exceed their liquids' measured surface tensions), were 1.3 J/m² too high on average, and their differences hardly beat predicting none (1.15 against 1.26 J/m²). The work functions of 41 faces, nearly all of elements, were 0.31 eV off, and 0.11 eV too low on average. Works between other compounds, and the distance, are unchecked. About a fifth of the library was added after this comparison: most of its magnets, ordered alloys and semimetals, every crystal of over 24 atoms, and those with Pr, Nd or a noble gas.", "properties": {"work of separation": {"bar": "missed, with an error in a change of 1.18 J/m², against a bar of 0.45 and 1.44 for predicting no change", "least_change_taken_as_resolved": "1.45 J/m²"}, "contact potential": {"bar": "missed, with an error in a change of 0.41 eV, against a bar of 0.30 and 0.82 for predicting no change", "least_change_taken_as_resolved": "0.45 eV"}}}, "warnings": ["Nothing tests how far the two crystals would react in time, or whether this interface could be grown. Other faces, endings or oxygen contents can give very different values."], "caution": "Some of these results are doubtful; see the notes after them.", "substrate": {"formula": "Sb2Te", "space_group": "P-3m1", "lattice_lengths_A": [4.316, 4.316, 17.768], "face": "(0001)", "cells_in_the_ending": 1, "outer_planes_before_relaxing": "Sb, Sb at 1.5 Å", "on_the_relaxed_bare_face": "each element's outermost atom lies at a depth of 0.0 Å for Sb and 7.9 Å for Te", "bare_work_function_eV": 4.34}, "film": {"formula": "CuAl", "space_group": "C2/m", "lattice_lengths_A": [11.932, 4.062, 6.834], "face": "(001)", "cells_in_the_ending": 1, "outer_planes_before_relaxing": "Cu₂, Al₂ at 1.4 Å, Al at 1.7 Å, Cu₂ at 3.0 Å", "on_the_relaxed_bare_face": "each element's outermost atom lies at a depth of 0.0 Å for Cu and 1.1 Å for Al", "note": "The lattice lengths are the unstrained crystal's, and the bare levels the strained film's.", "bare_work_function_eV": 4.44}, "fit": "4 cells of CuAl(001) on 6 of Sb₂Te(0001), with [130] along [11-20], in 96.8 Å² and 174 atoms; the film is strained by +4.4% and −4.4% in the plane and −0.1% along its normal", "values": {"work_of_separation_J_per_m2": 1.12, "shortest_distance_across_A": 2.46, "contact_potential_eV": 0.1}, "standard_errors": {"contact_potential_eV": 0.08}, "definitions": {"work_of_separation_J_per_m2": "The energy to part the interface into two relaxed slabs, with the film still strained.", "shortest_distance_across_A": "The shortest distance between an atom of the substrate and one of the film.", "contact_potential_eV": "The film's work function less the substrate's, on the bare faces that join.", "standard_errors": "Rough allowances for tied endings, a field in a slab, charge in r²SCAN's bands or a semimetal's gap on the k-mesh. They aren't statistical, and leave out the method's own error."}, "search": ["the learned potential PET-MAD, with D3's dispersion, relaxed 96 placings of 6 pairs of endings, and has a work of separation of 1.30 J/m² for this one", "Sb₂Te ends, before relaxing and in one cell of its face, in Sb, Sb at 1.5 Å", "CuAl ends, before relaxing and in one cell of its face, in Cu₂, Al₂ at 1.4 Å, Al at 1.7 Å, Cu₂ at 3.0 Å"], "other_endings": ["in the same DFT with Sb₂Te ending in Te, Sb at 1.7 Å, which ranks 0.14 J/m² behind: contact potential +0.04 eV and work of separation 0.97 J/m², with a bare work function of 4.40 eV for Sb₂Te and Cu–Te nearest across (its joined cell's furthest atom, of Te, moved 0.72 Å)", "in the same DFT with CuAl ending in Cu₂, CuAl₂ at 1.3 Å, Cu₂ at 2.7 Å, which ranks 0.18 J/m² behind: contact potential +0.47 eV and work of separation 1.09 J/m², with a bare work function of 4.81 eV for CuAl and Cu–Sb nearest across (its joined cell's furthest atom, of Sb, moved 0.50 Å)"], "bonding": "shortest distance across 2.46 Å (Cu–Sb, the film's atom first); contacts within 1.17 times their covalent radii and 0.7 Å of both atoms' shortest: Cu–Sb 8.3 per nm² at 2.46–2.76 Å, Al–Sb 1.0 per nm² at 2.92 Å", "structure": {"cell_A": [[-8.631, 0.0, 0.0], [2.158, -11.213, 0.0], [0.0, 0.0, 46.08]], "symbols": "Te Sb Te Sb Te Sb Sb Sb Sb Te Sb Te Sb Te Sb Sb Sb Sb Te Sb Te Sb Te Sb Sb Sb Sb Te Sb Te Sb Te Sb Sb Sb Sb Te Sb Te Sb Te Sb Sb Sb Sb Te Sb Te Sb Te Sb Sb Sb Sb Al Cu Al Cu Cu Al Al Al Cu Cu Al Cu Al Cu Cu Al Al Al Cu Cu Al Cu Al Cu Cu Al Al Al Cu Cu Al Cu Al Cu Cu Al Al Al Cu Cu Al Cu Al Cu Cu Al Al Al Cu Cu Al Cu Al Cu Cu Al Al Al Cu Cu Al Cu Al Cu Cu Al Al Al Cu Cu Al Cu Al Cu Cu Al Al Al Cu Cu Al Cu Al Cu Cu Al Al Al Cu Cu Al Cu Al Cu Cu Al Al Al Cu Cu Al Cu Al Cu Cu Al Al Al Cu Cu Al Cu Al Cu Cu Al Al Al Cu Cu", "substrate_atoms": 54, "positions_from_the_learned_potential_A": [[-4.32, -4.98, 6.78], [-2.15, -6.22, 8.46], [-4.32, -7.47, 10.43], [-4.32, -4.98, 12.35], [-2.16, -6.23, 14.04], [-4.32, -7.48, 16.59], [-4.32, -4.97, 18.11], [-2.12, -6.25, 20.27], [-4.35, -7.51, 21.73], [-6.47, -1.24, 6.78], [-4.31, -2.49, 8.46], [-6.47, -3.74, 10.43], [-6.47, -1.25, 12.35], [-4.32, -2.49, 14.04], [-6.47, -3.74, 16.59], [-6.48, -1.23, 18.09], [-4.33, -2.52, 20.27], [-6.51, -3.81, 21.88], [0.0, -4.98, 6.78], [-6.47, -6.22, 8.46], [0.0, -7.47, 10.43], [-0.0, -4.98, 12.35], [-6.47, -6.23, 14.04], [-0.0, -7.48, 16.59], [-0.01, -4.95, 18.13], [-6.47, -6.23, 20.19], [0.06, -7.44, 21.79], [-2.16, -1.24, 6.78], [0.0, -2.49, 8.46], [-2.16, -3.74, 10.43], [-2.16, -1.25, 12.35], [-0.0, -2.49, 14.04], [-2.16, -3.74, 16.59], [-2.18, -1.25, 18.13], [0.09, -2.47, 20.31], [-2.11, -3.7, 21.72], [-2.16, -8.72, 6.78], [0.0, -9.96, 8.46], [-2.16, -11.21, 10.43], [-2.16, -8.72, 12.35], [-0.0, -9.97, 14.04], [-4.32, -0.0, 16.59], [-2.22, -8.76, 18.17], [0.1, -10.0, 20.42], [-2.2, -11.18, 21.77], [-6.47, -8.72, 6.78], [-4.31, -9.96, 8.46], [-6.47, -11.21, 10.43], [-6.47, -8.72, 12.35], [-4.32, -9.97, 14.04], [0.0, 0.0, 16.59], [-6.49, -8.7, 18.1], [-4.41, -10.02, 20.29], [-0.15, -0.09, 22.24], [-3.64, -2.99, 39.3], [-6.05, -2.56, 39.26], [-0.36, -10.55, 39.13], [-4.34, -1.0, 38.15], [-1.81, -1.32, 38.01], [-6.11, -2.64, 36.8], [-3.23, -2.63, 36.54], [-0.92, -11.05, 36.26], [-4.67, -3.96, 35.13], [-4.79, -1.43, 35.02], [-0.63, -0.25, 33.8], [-0.91, -11.06, 33.77], [-2.81, -2.26, 33.74], [-4.59, -3.87, 32.52], [-4.71, -1.36, 32.38], [-0.94, -11.08, 31.23], [-6.16, -2.68, 30.96], [-3.28, -2.69, 30.7], [-1.67, -1.2, 29.55], [0.37, -9.9, 29.41], [-3.55, -0.3, 28.2], [-3.29, -2.7, 28.17], [-5.74, -2.3, 28.14], [-1.57, -1.12, 26.95], [0.46, -9.82, 26.85], [-3.34, -2.72, 25.62], [-0.89, -11.09, 25.33], [-6.2, -2.7, 25.12], [-4.57, -1.24, 24.04], [-1.93, -1.48, 23.88], [-0.94, -5.79, 39.3], [-3.35, -5.37, 39.26], [0.18, -2.14, 39.13], [-1.64, -3.8, 38.15], [-7.74, -4.12, 38.01], [-3.41, -5.44, 36.8], [-0.53, -5.43, 36.54], [-0.38, -2.64, 36.26], [-1.98, -6.76, 35.13], [-2.1, -4.24, 35.02], [-6.56, -3.05, 33.8], [-0.37, -2.65, 33.77], [-0.12, -5.06, 33.74], [-1.89, -6.68, 32.52], [-2.01, -4.16, 32.38], [-0.4, -2.67, 31.23], [-3.46, -5.48, 30.96], [-0.58, -5.5, 30.7], [-7.61, -4.0, 29.55], [-7.72, -1.49, 29.41], [-0.85, -3.1, 28.19], [-0.6, -5.5, 28.18], [-3.04, -5.11, 28.13], [-7.51, -3.92, 26.92], [-7.63, -1.39, 26.84], [-0.65, -5.56, 25.66], [-0.39, -2.65, 25.35], [-3.53, -5.52, 25.1], [-1.88, -4.06, 24.14], [0.7, -4.3, 23.98], [-6.34, -0.18, 39.3], [2.04, -10.97, 39.26], [-3.06, -7.74, 39.13], [-4.88, -9.41, 38.15], [-2.35, -9.73, 38.01], [1.99, -11.04, 36.8], [-3.77, -11.04, 36.54], [-3.62, -8.25, 36.26], [-7.37, -1.16, 35.13], [-5.33, -9.84, 35.02], [-1.17, -8.66, 33.8], [-3.61, -8.26, 33.77], [-3.35, -10.67, 33.74], [-7.29, -1.07, 32.52], [-5.25, -9.77, 32.38], [-3.63, -8.27, 31.23], [1.94, -11.09, 30.96], [-3.82, -11.1, 30.7], [-2.21, -9.61, 29.55], [-2.33, -7.09, 29.41], [-4.09, -8.7, 28.19], [-3.83, -11.11, 28.17], [-6.26, -10.7, 28.17], [-2.13, -9.55, 26.93], [-2.26, -7.03, 26.84], [-3.88, -11.15, 25.63], [-3.62, -8.3, 25.32], [1.89, -11.11, 25.18], [-5.16, -9.68, 23.96], [-2.51, -9.9, 23.99], [-6.88, -8.59, 39.3], [-0.66, -8.17, 39.26], [-5.76, -4.94, 39.13], [1.05, -6.6, 38.15], [-5.05, -6.93, 38.01], [-0.71, -8.24, 36.8], [-6.46, -8.23, 36.54], [-6.31, -5.44, 36.26], [0.72, -9.56, 35.13], [0.6, -7.04, 35.02], [-3.86, -5.85, 33.8], [-6.31, -5.46, 33.77], [-6.05, -7.86, 33.74], [0.8, -9.48, 32.52], [0.69, -6.97, 32.38], [-6.33, -5.47, 31.23], [-0.76, -8.29, 30.96], [-6.52, -8.3, 30.7], [-4.91, -6.8, 29.55], [-5.02, -4.29, 29.41], [-6.78, -5.89, 28.18], [-6.53, -8.3, 28.17], [-0.35, -7.91, 28.13], [-4.82, -6.74, 26.91], [-4.93, -4.2, 26.83], [-6.59, -8.36, 25.65], [-6.32, -5.46, 25.34], [-0.84, -8.34, 25.12], [0.79, -6.87, 24.12], [-5.24, -7.1, 24.02]], "relaxed_positions_A": [[-4.32, -4.98, 6.78], [-2.15, -6.22, 8.46], [-4.32, -7.47, 10.43], [-4.32, -4.98, 12.35], [-2.16, -6.23, 14.04], [-4.32, -7.48, 16.59], [-4.32, -4.98, 18.11], [-2.12, -6.28, 20.31], [-4.36, -7.54, 21.74], [-6.47, -1.24, 6.78], [-4.31, -2.49, 8.46], [-6.47, -3.74, 10.43], [-6.47, -1.25, 12.35], [-4.32, -2.49, 14.04], [-6.47, -3.74, 16.59], [-6.47, -1.24, 18.09], [-4.33, -2.54, 20.31], [-6.5, -3.86, 21.89], [0.0, -4.98, 6.78], [-6.47, -6.22, 8.46], [0.0, -7.47, 10.43], [0.0, -4.98, 12.35], [-6.47, -6.23, 14.04], [0.0, -7.48, 16.59], [-0.01, -4.97, 18.13], [-6.47, -6.25, 20.2], [0.08, -7.44, 21.83], [-2.16, -1.24, 6.78], [0.0, -2.49, 8.46], [-2.16, -3.74, 10.43], [-2.16, -1.25, 12.35], [0.0, -2.49, 14.04], [-2.16, -3.74, 16.59], [-2.18, -1.27, 18.12], [0.09, -2.46, 20.39], [-2.11, -3.76, 21.74], [-2.16, -8.72, 6.78], [0.0, -9.96, 8.46], [-2.16, -11.21, 10.43], [-2.16, -8.72, 12.35], [0.0, -9.97, 14.04], [-4.32, 0.0, 16.59], [-2.23, -8.78, 18.2], [0.14, -10.04, 20.58], [-2.21, -11.21, 21.8], [-6.47, -8.72, 6.78], [-4.31, -9.96, 8.46], [-6.47, -11.21, 10.43], [-6.47, -8.72, 12.35], [-4.32, -9.97, 14.04], [0.0, 0.0, 16.59], [-6.49, -8.7, 18.09], [-4.35, -10.02, 20.26], [-0.13, -0.14, 22.39], [-3.63, -2.99, 39.4], [-6.04, -2.57, 39.37], [-0.35, -10.55, 39.24], [-4.33, -1.0, 38.25], [-1.8, -1.32, 38.12], [-6.1, -2.64, 36.91], [-3.22, -2.63, 36.65], [-0.91, -11.06, 36.37], [-4.66, -3.96, 35.23], [-4.78, -1.44, 35.12], [-0.62, -0.25, 33.9], [-0.9, -11.07, 33.87], [-2.8, -2.26, 33.84], [-4.58, -3.88, 32.63], [-4.7, -1.36, 32.48], [-0.93, -11.08, 31.34], [-6.15, -2.69, 31.07], [-3.27, -2.7, 30.81], [-1.66, -1.2, 29.66], [0.38, -9.9, 29.52], [-3.55, -0.3, 28.28], [-3.28, -2.7, 28.25], [-5.73, -2.31, 28.21], [-1.58, -1.13, 27.05], [0.47, -9.8, 26.94], [-3.32, -2.74, 25.68], [-0.89, -11.08, 25.42], [-6.19, -2.69, 25.18], [-4.54, -1.23, 24.11], [-1.92, -1.47, 23.96], [-0.93, -5.8, 39.4], [-3.34, -5.37, 39.37], [0.19, -2.14, 39.24], [-1.63, -3.81, 38.25], [-7.73, -4.13, 38.12], [-3.4, -5.44, 36.91], [-0.52, -5.44, 36.65], [-0.37, -2.65, 36.37], [-1.97, -6.77, 35.23], [-2.09, -4.24, 35.12], [-6.55, -3.06, 33.9], [-0.36, -2.66, 33.87], [-0.11, -5.07, 33.84], [-1.88, -6.68, 32.63], [-2.0, -4.17, 32.48], [-0.39, -2.67, 31.34], [-3.45, -5.49, 31.07], [-0.57, -5.5, 30.81], [-7.6, -4.01, 29.66], [-7.71, -1.49, 29.52], [-0.84, -3.1, 28.28], [-0.59, -5.5, 28.25], [-3.04, -5.12, 28.19], [-7.5, -3.92, 27.01], [-7.62, -1.38, 26.92], [-0.66, -5.57, 25.7], [-0.38, -2.66, 25.43], [-3.52, -5.52, 25.15], [-1.86, -4.04, 24.18], [0.71, -4.29, 24.03], [-6.33, -0.19, 39.4], [2.05, -10.98, 39.37], [-3.05, -7.75, 39.24], [-4.87, -9.41, 38.25], [-2.34, -9.73, 38.12], [2.0, -11.05, 36.91], [-3.76, -11.04, 36.65], [-3.61, -8.25, 36.37], [-7.36, -1.16, 35.23], [-5.32, -9.85, 35.12], [-1.16, -8.66, 33.9], [-3.6, -8.26, 33.87], [-3.34, -10.67, 33.84], [-7.28, -1.08, 32.63], [-5.23, -9.77, 32.48], [-3.62, -8.28, 31.34], [1.95, -11.1, 31.07], [-3.81, -11.11, 30.81], [-2.2, -9.61, 29.66], [-2.32, -7.1, 29.52], [-4.08, -8.69, 28.26], [-3.82, -11.11, 28.27], [-6.26, -10.7, 28.26], [-2.11, -9.54, 27.04], [-2.25, -7.03, 26.93], [-3.86, -11.16, 25.71], [-3.62, -8.3, 25.39], [1.9, -11.1, 25.3], [-5.15, -9.69, 24.04], [-2.51, -9.91, 24.04], [-6.87, -8.6, 39.4], [-0.64, -8.17, 39.37], [-5.74, -4.94, 39.24], [1.06, -6.61, 38.25], [-5.04, -6.93, 38.12], [-0.7, -8.25, 36.91], [-6.45, -8.24, 36.65], [-6.3, -5.45, 36.37], [0.73, -9.57, 35.23], [0.61, -7.05, 35.12], [-3.85, -5.86, 33.9], [-6.3, -5.46, 33.87], [-6.04, -7.87, 33.84], [0.82, -9.49, 32.63], [0.7, -6.97, 32.48], [-6.32, -5.48, 31.34], [-0.75, -8.29, 31.07], [-6.51, -8.3, 30.81], [-4.9, -6.81, 29.66], [-5.01, -4.3, 29.52], [-6.77, -5.89, 28.25], [-6.52, -8.29, 28.24], [-0.34, -7.9, 28.22], [-4.82, -6.75, 26.99], [-4.92, -4.2, 26.91], [-6.6, -8.35, 25.68], [-6.31, -5.46, 25.4], [-0.84, -8.33, 25.16], [0.8, -6.84, 24.15], [-5.23, -7.11, 24.05]], "largest_force_eV_per_A": 0.024}, "notes_on_the_results": {"warnings": ["Sb₂Te has few states at its Fermi level, which its faces, strain or doping can therefore move, and it's calculated without spin–orbit coupling. On this k-mesh its slab shows a gap of 0.17 eV, within which that level is unsure, and the standard errors allow half of it."]}, "run_times": ["structure search with the learned potential PET-MAD and D3 (174 atoms): 454 s on 16 vCPUs (AMD EPYC).", "r²SCAN+rVV10 relaxation of a slab in our DFT code, 7 runs (54 to 174 atoms): 31 to 639 s each on 16 vCPUs (AMD EPYC, Intel Xeon).", "r²SCAN+rVV10 single point of a slab in our DFT code, 3 runs (174 atoms): 554 to 894 s each on 60 vCPUs (AMD EPYC, Intel Xeon).", "r²SCAN+rVV10 single point of a slab in our DFT code, 4 runs (54 to 120 atoms): 67 to 445 s each on 16 vCPUs (AMD EPYC)."]}